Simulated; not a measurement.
{"title": "A matched pair for the selective deposition of Ru: Ru(tmm)(CO)₃, with PhSH as the inhibitor, on Ru(0001) and on SiO₂", "precursor": "Ru(tmm)(CO)₃ [tricarbonyl(trimethylenemethane)ruthenium]", "inhibitor": "PhSH [benzenethiol]", "co-reactant": "H₂ [hydrogen]", "series": ["Selective deposition: Ru(tmm)(CO)₃ [tricarbonyl(trimethylenemethane)ruthenium], after each inhibitor, on two surfaces. The first is bare Ru(0001), and the second is amorphous SiO₂ with 4.1 OH per nm²"], "method": "Plane-wave PAW DFT, on periodic slabs. Learned potentials quenched any glass and proposed the poses and paths, and r²SCAN+rVV10 refined the lowest, so it gives the structures, bond lengths and charges. The other functionals' energies are single points on those structures, with hybrids only where the slab has a gap. A lower pose or path may exist, and only a few sorts of first reaction were searched. On a layer those were up to three sorts at what is left of the surface, and one attack on the inhibitor.", "known_errors": "Such calculations failed our test of whether they predict a measured selectivity. A kinetic rule, which we fixed beforehand, turned their energies into a call of growth on one surface, on the other, or with no selectivity. It was right for 22 of 50 published cases (44%), where always saying “no selectivity” is right for 25. Of the 25 selective cases it got 6 and had 3 backwards, and it called 9 of the other 25 selective. Where all the functionals agreed it was right for 19 of 38. On 24 further cases it got 11, as does that same guess. This tests the slabs, the energies and that rule together, and says nothing of any one energy's accuracy. The simpler comparisons of rates that are given here weren't tested themselves, and neither they nor the methods' agreement should be read as a forecast of whether or where a film grows. Each surface is one small, ideal patch, which is taken to stay as it is. A rate is that of the most reactive site that was found, however scarce, so a face with few such sites can seem as reactive as one with many. Steps, grain boundaries, dirt, later reactions, the precursor's decomposition in the gas and the growth of nuclei are left out, so a ratio of first steps' rates isn't a film's selectivity. This method's transition states missed our check against measurements: r²SCAN+rVV10 put 18 of 19, mostly of small molecules on silicon and metals, lower against the gas than experiments do, and was off by 0.38 eV on average (76% of their mean size, or 3.7 decades in a rate at 250 °C), and rev-vdW-DF2 by 0.30 eV (59%). A second check judged r²SCAN+rVV10's mean errors by pass marks that we fixed beforehand. Its measurements are mostly of small molecules, and its desorptions mostly of weakly bound ones, near 200 K. The 55 free-energy barriers to desorption from metals were 22% off, mostly too high, which passes, but is no better than guessing one value for all (rev-vdW-DF2 was 30% off, mostly too low, and misses). Without Au and Ag r²SCAN+rVV10's error is 32%, which would miss. The 31 on bare oxides and graphite were 18% off, which passes (rev-vdW-DF2 was 29% off, and misses). The 20 prefactors of desorption were 1.5 decades off, mostly too high, which only just passes, but is no better than guessing one value for all. The 16 free-energy barriers to a first reaction on metals were 26% off, mostly too low, which misses (rev-vdW-DF2 was 26% off, mostly too low, and misses). The 14 free-energy barriers to a layer's decomposition on metals were 51% off, mostly too high, which misses, and is no better than guessing one value for all (rev-vdW-DF2 was 50% off, and misses). The worst was four times too high, in a perfect layer that left its fragments no free site, and 3 more layers gave no value. The 10 chances that a precursor reacts at a collision were 4.2 decades off, too high in 8, which misses, and is no better than guessing one value for all (rev-vdW-DF2 was 4.0 decades off, too high in 8, and misses). About half of those references are our estimates from the dose that saturates a face, whereas the calculation is for its best site. The 12 chances that H₂ or CH₄ reacts at a collision with a metal were 1.6 decades off, too high in 12, which passes (rev-vdW-DF2 was 1.0 decades off, too high in 10, and passes). The 43 full layers' densities were 27% off, which misses. On metals the outcome was right for 42 of 43 molecules that react on heating, and 18 of 27 that leave whole, which misses. Another 5 of its slowest cases hadn't ended. No rate was checked for a precursor of Mo, Ru or Hf, on a native oxide, or for any precursor on a layer. The SiO₂ slab isn't in its lowest form. The values here count from the slab as it was prepared, unless they say otherwise.", "definitions": "Energies are electronic ones, in eV, with no zero-point term. A binding energy, a top and a reaction energy count from the surface and the molecule apart, and are negative where they lie lower. A reaction's top is its highest saddle, or what stands in for one, and its products may lie higher still. Its barrier is that top above the whole molecule's bound state, as it's given. No barrier was searched between that state and the gas or a path's start, so the desorption barrier is taken as the binding's size. A reaction's values are those of the site where its path was followed, and its product may lie lower at another. A table of the fastest reaction's rates takes each method's own fastest at each temperature. But on a layer each reaction's way in from the gas was followed too, and gives the top where it's the harder step. A layer's loss counts from the intact layer, with any co-reactant apart. It's that of one of the better-held molecules, so a weaker one may go sooner, and the last ones later. A method that has no value for it is given r²SCAN+rVV10's in the fates. Those and the uptakes are a freshly dosed layer's, before any co-reactant. A star marks what is bound to the surface, and ·H a molecule or ligand that has taken up a hydrogen.", "rates": {"about": "Rates are by transition-state theory, from each named method's energies on r²SCAN+rVV10's structures, with a value for each temperature. The spread is the range of the methods' logarithms. rev-vdW-DF2 and optB88-vdW are close kin, so their agreement shows little. Gases are ideal, with their translation, rigid rotation, symmetry number and spin. Calculated vibrations are r²SCAN+rVV10's harmonic ones, of the whole molecule and of the surface's light atoms that it engages. A small imaginary one counts as real, and any under 50 cm⁻¹ is raised to that. Estimated vibrations come from a rule of ours, which turns a gas's rigid motions into soft vibrations and is fitted to calculated ones, so their prefactors are only typical ones. On 919 calculated states, most of them outside that fit, it misses the free energy's thermal part by 12% on average (about 13-fold in a rate at 280 °C), and by far more with bulky ligands, so it's shifted to match a like calculated state where there is one. For a bulky precursor that is bonded or reacting on an insulator's layer, that shift instead comes from fits of ours to how tightly its structure is held, made on about 4,000 calculated states. With each face left out in turn, they miss those states' thermal part by 5% on average (about threefold in a rate at 250 °C). They're less sure in the most crowded states, and at a top that is no saddle. On a conductor's layer the same fits are used, and are less sure, since they were made on insulators. They're corrected there by half of their mean miss on the clean face, for that precursor or else for others. Every site is taken to cover 0.2 nm², to match the calculated one, to ignore its neighbours and to trap each molecule that strikes it while it's empty. Desorption follows from that by detailed balance. “At once” marks a constant over kT/h, about 10¹³ s⁻¹, where this theory fails and no spread is given. A reaction's rate is how fast an unreacted site is converted for good, if that were its only reaction. A product can fall back until its by-product leaves, or until a further step uses it up, which is assumed to take a second. Only the time that a site spends unreacted is counted, so a rate can exceed that step's. A layer's group that leaves as a molecule counts as lost only once it's in the gas. An H atom that splits off an arriving molecule on a metal is assumed not to return. The rate includes the wait for a molecule, so it can't exceed the collisions, and methods that all reach that limit may still differ on the barrier. Tunnelling, other conformers and a weakly bound molecule's free gliding are left out, so the spread isn't the whole error. These are single steps on an ideal face, and not rates of growth.", "celsius": [150, 250, 350], "pressures_Pa": {"precursor": 10, "inhibitor": 100, "co-reactant": 100}}, "surfaces": {"Ru(0001)": {"is": "bare Ru(0001)", "work_function_eV": {"r²SCAN+rVV10": 5.15}}, "SiO₂": {"is": "amorphous SiO₂ with 4.1 OH per nm²", "note": "This is one patch of 1.5 nm² of one glass, whose sites differ from each other and from other patches'. It has strained small rings, and hollows about 5 Å deep.", "its_form_here": "These are the values of another form of the surface, 0.02 eV below the prepared one in r²SCAN+rVV10, to which it relaxed once a molecule was taken off.", "slab's_band_edges_from_the_vacuum_eV": {"r²SCAN+rVV10": {"highest_filled": -7.92, "lowest_empty": -1.73}, "HSE06-D3(BJ)": {"highest_filled": -8.86, "lowest_empty": -1.55}}}}, "precursor_on_the_clean_surfaces": {"Ru(0001)": {"cell": "1.01 nm², 64 atoms before the gas, 3×3 k-points and 540 eV", "doubts": ["Some of these results are doubtful; see the notes after them."], "whole_molecule": {"held_by": "10 bonds between its C and the face's Ru, 3 bonds between its Ru and the face's Ru and 1 bond between its O and the face's Ru", "shortest_distances_Å": {"its C to the face's Ru": 2.0, "its Ru to the face's Ru": 2.66, "its O to the face's Ru": 2.19}, "its_most_stretched_bond": "Ru–C, by 61%", "bader_charge_of_the_bound_molecule_e": -1.39, "binding_energy_eV": {"r²SCAN+rVV10": -4.17, "rev-vdW-DF2": -3.54, "optB88-vdW": -3.2, "spread": "0.97 eV (23%)"}, "vibrations": "calculated", "desorption": {"log10_prefactor_per_second_at_250_C": 18.9, "log10_rate_constant_per_second": {"r²SCAN+rVV10": [-32.3, -22.5, -15.8], "rev-vdW-DF2": [-24.7, -16.3, -10.7], "optB88-vdW": [-20.7, -13.1, -8.0], "spread": [11.6, 9.4, 7.8]}}}, "fastest_reaction_by_r²SCAN+rVV10_at_250_C": {"equation": "Ru(tmm)(CO)₃ → C₇H₅O₃Ru* + H*, by C–H scission", "doubts": ["Its top is the highest structure on the lowest way through all that DFT's search calculated, and may be no true saddle.", "Some of these results are doubtful; see the notes after them."], "sort": "scission of one of its C–H bonds", "lengths_at_its_top_Å": {"C–H, parting": 1.57}, "bader_charge_of_the_gas's_atoms_at_its_end_e": -1.74, "barrier_eV": {"r²SCAN+rVV10": 0.26, "rev-vdW-DF2": 0.26, "optB88-vdW": 0.31, "spread": "0.05 eV (19%)"}, "top_eV": {"r²SCAN+rVV10": -3.91, "rev-vdW-DF2": -3.27, "optB88-vdW": -2.89, "spread": "1.02 eV (26%)"}, "reaction_energy_eV": {"r²SCAN+rVV10": -4.55, "rev-vdW-DF2": -3.88, "optB88-vdW": -3.49, "spread": "1.06 eV (23%)"}, "vibrations": "calculated", "log10_prefactor_per_second_at_250_C": 13.1, "notes_on_the_results": {"doubts": ["An approximate top stands in for its transition state, so its rate is rough."]}}, "log10_rate_of_the_fastest_reaction_per_site_per_second": {"r²SCAN+rVV10": [4.2, 4.2, 4.1], "rev-vdW-DF2": [4.2, 4.2, 4.1], "optB88-vdW": [4.2, 4.2, 4.1], "spread": [0.0, 0.0, 0.0]}, "other_reactions": [{"equation": "Ru(tmm)(CO)₃ → Ru(tmm)(CO)₂* + CO*", "doubts": ["Some of these results are doubtful; see the notes after them."], "r²SCAN+rVV10": {"reaction_energy_eV": -4.26}, "notes_on_the_results": {"doubts": ["At 250 °C its product mostly falls back.", "Its top has no imaginary vibration among the atoms that were moved, so it's very flat, or needs more of the face to move.", "Its reaction energy is that of a lower form of the product, to which no way was calculated."]}}], "notes_on_the_results": {"doubts": ["The bound molecule has a bond far longer than in the gas (Ru–C, by 61%), so it's only loosely called whole. Its binding, and the barriers that count from it, are those of a molecule that has already opened or partly come apart."]}}, "SiO₂": {"cell": "1.45 nm², 101 atoms before the gas, 1×1 k-points and 540 eV", "whole_molecule": {"held_by": "1 hydrogen bond between its O and the face's H", "shortest_distances_Å": {"its O to the face's H": 2.04}, "bader_charge_of_the_bound_molecule_e": 0.04, "binding_energy_eV": {"r²SCAN+rVV10": -0.86, "rev-vdW-DF2": -0.73, "optB88-vdW": -1.06, "HSE06-D3(BJ)": -0.93, "ωB97M-V": -0.89, "spread": "0.33 eV (38%)"}, "vibrations": "calculated", "desorption": {"log10_prefactor_per_second_at_250_C": 17.6, "log10_rate_constant_per_second": {"r²SCAN+rVV10": [8.8, 10.5, 11.6], "rev-vdW-DF2": [10.3, 11.7, 12.7], "optB88-vdW": [6.3, 8.5, 9.9], "HSE06-D3(BJ)": [7.9, 9.8, 11.0], "ωB97M-V": [8.4, 10.2, 11.4], "spread": [4.0, 3.2, 2.8]}}}, "fastest_reaction_by_r²SCAN+rVV10_at_250_C": {"equation": "O–H* + Ru(tmm)(CO)₃ → O–Ru(CO)₃(tmm·H)*", "doubts": ["Some of these results are doubtful; see the notes after them."], "sort": "addition of the face's O–H to its tmm ligand and its Ru", "lengths_at_its_top_Å": {"O–H, parting": 1.51, "H–C, forming": 1.3, "Ru–O, forming": 3.41}, "bader_charge_of_the_gas's_atoms_at_its_end_e": 0.73, "barrier_eV": {"r²SCAN+rVV10": 1.03, "rev-vdW-DF2": 0.96, "optB88-vdW": 0.96, "HSE06-D3(BJ)": 1.05, "ωB97M-V": 1.02, "spread": "0.09 eV (9%)"}, "top_eV": {"r²SCAN+rVV10": 0.17, "rev-vdW-DF2": 0.24, "optB88-vdW": -0.1, "HSE06-D3(BJ)": 0.12, "ωB97M-V": 0.13, "spread": "0.34 eV (200%)"}, "reaction_energy_eV": {"r²SCAN+rVV10": -1.23, "rev-vdW-DF2": -1.05, "optB88-vdW": -1.39, "HSE06-D3(BJ)": -1.19, "ωB97M-V": -1.33, "spread": "0.34 eV (28%)"}, "vibrations": "calculated", "log10_prefactor_per_second_at_250_C": 12.0, "notes_on_the_results": {"doubts": ["By r²SCAN+rVV10 at 250 °C its product mostly falls back, so its rate rests on the assumed further step, and would be higher if that is quicker.", "Its reaction energy is that of a lower form of the product, to which no way was calculated."]}}, "log10_rate_of_the_fastest_reaction_per_site_per_second": {"r²SCAN+rVV10": [-3.4, -3.8, -5.5], "rev-vdW-DF2": [-4.3, -5.5, -6.9], "optB88-vdW": [-0.3, -2.2, -4.2], "HSE06-D3(BJ)": [-2.8, -4.1, -5.8], "ωB97M-V": [-3.0, -3.0, -4.6], "spread": [4.0, 3.3, 2.7]}, "other_reactions": [{"equation": "Ru(tmm)(CO)₃ → Ru(tmm)(CO)₂* + CO", "doubts": ["Some of these results are doubtful; see the notes after them."], "r²SCAN+rVV10": {"reaction_energy_with_the_by_product_in_the_gas_eV": 0.93}, "notes_on_the_results": {"doubts": ["Its saddle is very loose, or another motion's."]}}]}}, "inhibitor_on_the_clean_surfaces": {"Ru(0001)": {"cell": "1.01 nm², 64 atoms before the gas, 3×3 k-points and 510 eV", "whole_molecule": {"held_by": "3 bonds between its S and the face's Ru and 5 bonds between its C and the face's Ru", "shortest_distances_Å": {"its S to the face's Ru": 2.35, "its C to the face's Ru": 2.12}, "its_most_stretched_bond": "C–C, by 4%", "bader_charge_of_the_bound_molecule_e": -0.58, "binding_energy_eV": {"r²SCAN+rVV10": -3.65, "rev-vdW-DF2": -3.16, "optB88-vdW": -2.77, "spread": "0.88 eV (24%)"}, "vibrations": "calculated", "desorption": {"log10_prefactor_per_second_at_250_C": 19.5, "log10_rate_constant_per_second": {"r²SCAN+rVV10": [-24.2, -15.9, -10.2], "rev-vdW-DF2": [-18.5, -11.2, -6.3], "optB88-vdW": [-13.8, -7.4, -3.1], "spread": [10.4, 8.5, 7.1]}}}, "fastest_reaction_by_r²SCAN+rVV10_at_250_C": {"equation": "PhSH → SPh* + H*, by S–H scission", "doubts": ["Some of these results are doubtful; see the notes after them."], "sort": "scission of its S–H bond", "lengths_at_its_top_Å": {"S–H, parting": 1.39}, "bader_charge_of_the_gas's_atoms_at_its_end_e": -0.97, "barrier_eV": {"r²SCAN+rVV10": 0.26, "rev-vdW-DF2": 0.16, "optB88-vdW": 0.06, "spread": "0.20 eV (77%)"}, "top_eV": {"r²SCAN+rVV10": -3.39, "rev-vdW-DF2": -3.0, "optB88-vdW": -2.71, "spread": "0.68 eV (20%)"}, "vibrations": "calculated", "log10_prefactor_per_second_at_250_C": 12.5, "notes_on_the_results": {"doubts": ["Its saddle is very loose, or another motion's.", "Its reaction energy is that of a lower form of the product, to which no way was calculated."]}}, "log10_rate_of_the_fastest_reaction_per_site_per_second": {"r²SCAN+rVV10": [5.4, 5.3, 5.3], "rev-vdW-DF2": [5.4, 5.3, 5.3], "optB88-vdW": [5.4, 5.3, 5.3], "spread": [0.0, 0.0, 0.0]}, "other_reactions": [{"equation": "PhSH → S* + C₆H₅* + H*, in which further bonds part too", "notes_on_the_results": {"doubts": ["Bonds other than its own changed too, and the energies include that."]}}]}, "SiO₂": {"cell": "1.45 nm², 101 atoms before the gas, 1×1 k-points and 540 eV", "whole_molecule": {"held_by": "1 hydrogen bond between its S and the face's H and 1 hydrogen bond between its H and the face's O", "shortest_distances_Å": {"its S to the face's H": 2.16, "its H to the face's O": 2.23}, "bader_charge_of_the_bound_molecule_e": 0.07, "binding_energy_eV": {"r²SCAN+rVV10": -0.94, "rev-vdW-DF2": -0.9, "optB88-vdW": -1.17, "HSE06-D3(BJ)": -1.11, "ωB97M-V": -0.98, "spread": "0.27 eV (29%)"}, "vibrations": "calculated", "desorption": {"log10_prefactor_per_second_at_250_C": 17.4, "log10_rate_constant_per_second": {"r²SCAN+rVV10": [7.6, 9.5, 10.7], "rev-vdW-DF2": [8.1, 9.9, 11.1], "optB88-vdW": [4.9, 7.3, 8.9], "HSE06-D3(BJ)": [5.6, 7.9, 9.4], "ωB97M-V": [7.1, 9.1, 10.4], "spread": [3.2, 2.6, 2.2]}}}, "fastest_reaction_by_r²SCAN+rVV10_at_250_C": {"equation": "OH* + PhSH → SPh* + H₂O", "sort": "condensation of its S–H with the face's O–H group", "lengths_at_its_top_Å": {"S–H, parting": 1.93, "Si–O, parting": 1.78, "H–O, forming": 1.03, "Si–S, forming": 2.59}, "barrier_eV": {"r²SCAN+rVV10": 1.83, "rev-vdW-DF2": 1.8, "optB88-vdW": 1.93, "HSE06-D3(BJ)": 1.87, "ωB97M-V": 1.96, "spread": "0.16 eV (9%)"}, "top_eV": {"r²SCAN+rVV10": 0.89, "rev-vdW-DF2": 0.91, "optB88-vdW": 0.76, "HSE06-D3(BJ)": 0.76, "ωB97M-V": 0.98, "spread": "0.22 eV (25%)"}, "reaction_energy_with_the_by_product_in_the_gas_eV": {"r²SCAN+rVV10": 0.26, "rev-vdW-DF2": 0.22, "optB88-vdW": 0.11, "HSE06-D3(BJ)": 0.05, "ωB97M-V": 0.19, "spread": "0.21 eV (81%)"}, "desorption_barrier_of_the_by_product_eV": {"r²SCAN+rVV10": 0.32, "rev-vdW-DF2": 0.23, "optB88-vdW": 0.28, "HSE06-D3(BJ)": 0.21, "ωB97M-V": 0.27, "spread": "0.11 eV (34%)"}, "vibrations": "calculated", "log10_prefactor_per_second_at_250_C": 11.1}, "log10_rate_of_the_fastest_reaction_per_site_per_second": {"r²SCAN+rVV10": [-12.6, -10.4, -9.0], "rev-vdW-DF2": [-12.8, -10.6, -9.1], "optB88-vdW": [-11.7, -9.2, -7.9], "HSE06-D3(BJ)": [-11.3, -9.2, -8.0], "ωB97M-V": [-13.7, -11.3, -9.7], "spread": [2.4, 2.1, 1.8]}, "other_reactions": [{"equation": "PhSH → SPh* + H*, by S–H scission, opening one of the face's Si–O bonds", "notes_on_the_results": {"doubts": ["At 250 °C its product mostly falls back."]}}]}}, "inhibitor_layers": {"Ru(0001)": {"form": "a layer of C₆H₅S from PhSH, held by S–Ru and C–Ru bonds (PhSH → C₆H₅S* + ½ H₂)", "molecules_in_the_cell": 3, "molecules_per_nm2": 1.9, "height_Å": 2.6, "bonds_to_the_face": {"S–Ru": {"for_each_molecule": 3.0, "mean_Å": 2.54}, "C–Ru": {"for_each_molecule": 5.7, "mean_Å": 2.32}}, "share_of_the_face_hidden_from_above": 0.79, "widest_opening_from_above_Å": 2.1, "widest_opening_with_one_missing_Å": 7.2, "energy_of_adding_the_first_eV": {"r²SCAN+rVV10": -4.57, "rev-vdW-DF2": -4.14, "optB88-vdW": -3.82, "spread": "0.75 eV (16%)"}, "loss_by_H₂": {"equation": "C₆H₅S* + H₂ → PhSH + H*", "doubts": ["Some of these results are doubtful; see the notes after them."], "top_eV": {"r²SCAN+rVV10": 0.57, "rev-vdW-DF2": 0.62, "optB88-vdW": 0.62, "spread": "0.05 eV (9%)"}, "note": "In r²SCAN+rVV10 its top is crossed far faster than this, and the rate is set by the escape of what leaves.", "reaction_energy_with_the_by_product_adsorbed_eV": {"r²SCAN+rVV10": 0.48, "rev-vdW-DF2": 0.55, "optB88-vdW": 0.58, "spread": "0.10 eV (21%)"}, "reaction_energy_with_the_by_product_in_the_gas_eV": {"r²SCAN+rVV10": 3.55, "rev-vdW-DF2": 3.25, "optB88-vdW": 3.02, "spread": "0.53 eV (15%)"}, "vibrations": "calculated", "log10_rate_per_molecule_per_second": {"r²SCAN+rVV10": [-33.6, -24.8, -19.3], "rev-vdW-DF2": [-29.6, -22.0, -16.9], "optB88-vdW": [-26.7, -19.7, -15.0], "spread": [6.9, 5.1, 4.3]}, "notes_on_the_results": {"doubts": ["A path with a saddle 1.01 eV lower was passed over, for its poorer product or its other stages.", "The layer is crowded, in that its weakest molecule gains 0.4 eV less than a lone one in r²SCAN+rVV10. Any one molecule's loss can relieve that, so a fast loss may only thin the layer."]}}}, "SiO₂": {"no_layer": "No layer was built, since by r²SCAN+rVV10 the whole molecule leaves within a second even at 100 °C, and no reaction that was found would leave a lasting product within an hour at 1 kPa and up to 400 °C."}}, "precursor_on_a_full_layer": {"Ru(0001)": {"cell": "1.57 nm², with 136 atoms in the slab and its layer, 2×2 k-points and a cutoff of 540 eV", "whole_molecule": {"held_by": "no bond or hydrogen bond, going by distances", "shortest_distances_Å": {"its O to an inhibitor's H": 2.58}, "height_of_its_Ru_above_the_undisturbed_layer's_highest_heavy_atom_Å": 3.7, "bader_charge_of_the_bound_molecule_e": -0.02, "binding_energy_eV": {"r²SCAN+rVV10": -0.63, "rev-vdW-DF2": -0.51, "optB88-vdW": -0.69, "spread": "0.18 eV (29%)"}, "vibrations": "estimated", "desorption": {"log10_prefactor_per_second_at_250_C": 17.6, "log10_rate_constant_per_second": {"r²SCAN+rVV10": [11.3, 12.5, "at once"], "rev-vdW-DF2": [12.8, "at once", "at once"], "optB88-vdW": [10.7, 12.0, 12.9], "spread": [2.1, null, null]}}}, "fastest_reaction_by_r²SCAN+rVV10_at_250_C": {"equation": "Ru(tmm)(CO)₃ → C₇H₅O₃Ru* + H*, by C–H scission", "doubts": ["Some of these results are doubtful; see the notes after them."], "sort": "scission of one of its C–H bonds", "lengths_at_its_top_Å": {"C–H, parting": 1.5}, "barrier_eV": {"r²SCAN+rVV10": 1.19, "rev-vdW-DF2": 1.21, "optB88-vdW": 1.32, "spread": "0.13 eV (11%)"}, "top_eV": {"r²SCAN+rVV10": 0.55, "rev-vdW-DF2": 0.7, "optB88-vdW": 0.63, "spread": "0.15 eV (27%)"}, "reaction_energy_eV": {"r²SCAN+rVV10": -0.35, "rev-vdW-DF2": -0.15, "optB88-vdW": -0.2, "spread": "0.20 eV (57%)"}, "vibrations": "estimated", "log10_prefactor_per_second_at_250_C": 11.9, "notes_on_the_results": {"doubts": ["By r²SCAN+rVV10 at 250 °C its H could return within a second, so its rate holds only if that H is carried off.", "The search moved inhibitors by up to 1.9 Å across the face, and the energies include that. No barrier to those moves was calculated, so the layer may block more than this shows."]}}, "log10_rate_of_the_fastest_reaction_per_site_per_second": {"r²SCAN+rVV10": [-6.0, -5.8, -5.1], "rev-vdW-DF2": [-8.5, -7.2, -6.3], "optB88-vdW": [-7.1, -6.1, -5.4], "spread": [2.5, 1.4, 1.2]}}}, "precursor_on_a_layer_with_one_molecule_missing": {"Ru(0001)": {"cell": "1.57 nm², with 124 atoms in the slab and its layer, 2×2 k-points and a cutoff of 540 eV", "not_searched": ["No further reaction was searched, since in the learned potential the precursor reacts freely with the face itself."], "whole_molecule": {"held_by": "bonding of its C to the face's Ru, bonding of its Ru to the face's Ru and bonding of its O to the face's Ru", "shortest_distances_Å": {"its Ru to the face's Ru": 2.62, "its C to the face's Ru": 1.96}, "height_of_its_Ru_above_the_undisturbed_layer's_highest_heavy_atom_Å": 0.1, "bader_charge_of_the_bound_molecule_e": -1.28, "binding_energy_eV": {"r²SCAN+rVV10": -3.71, "rev-vdW-DF2": -3.14, "optB88-vdW": -2.97, "spread": "0.74 eV (20%)"}, "vibrations": "estimated", "desorption": {"log10_prefactor_per_second_at_250_C": 19.0, "log10_rate_constant_per_second": {"r²SCAN+rVV10": [-24.9, -16.5, -10.8], "rev-vdW-DF2": [-18.2, -11.0, -6.2], "optB88-vdW": [-16.1, -9.4, -4.9], "spread": [8.8, 7.1, 5.9]}}}, "fastest_reaction_by_r²SCAN+rVV10_at_250_C": {"equation": "Ru(tmm)(CO)₃ → Ru(tmm)(CO)₂* + CO*", "doubts": ["Some of these results are doubtful; see the notes after them."], "sort": "scission of its Ru–CO bond", "lengths_at_its_top_Å": {"Ru–C, parting": 2.55}, "barrier_eV": {"r²SCAN+rVV10": 0.05, "rev-vdW-DF2": 0.02, "optB88-vdW": -0.09, "spread": "0.14 eV"}, "top_eV": {"r²SCAN+rVV10": -3.66, "rev-vdW-DF2": -3.12, "optB88-vdW": -3.07, "spread": "0.59 eV (16%)"}, "reaction_energy_eV": {"r²SCAN+rVV10": -3.83, "rev-vdW-DF2": -3.36, "optB88-vdW": -3.31, "spread": "0.52 eV (14%)"}, "vibrations": "estimated", "log10_prefactor_per_second_at_250_C": 12.2, "notes_on_the_results": {"doubts": ["By r²SCAN+rVV10 at 250 °C its product mostly falls back, so its rate rests on the assumed further step, and would be higher if that is quicker, as when its parts move apart on the metal or one of them desorbs.", "Its saddle wasn't followed down to the reactants and the products.", "The search moved inhibitors by up to 1.8 Å across the face, and the energies include that. No barrier to those moves was calculated, so the layer may block more than this shows."]}}, "log10_rate_of_the_fastest_reaction_per_site_per_second": {"r²SCAN+rVV10": [0.8, 0.5, 0.3], "rev-vdW-DF2": [2.0, 1.5, 1.2], "optB88-vdW": [3.4, 2.7, 2.2], "spread": [2.6, 2.2, 1.9]}}}, "comparison": {"about": "These are calculated steps on ideal slabs, and no forecast of whether or where a film grows, even where the methods agree. A rule that we built on such steps called 22 of 50 published cases of selective deposition rightly (44%), where always saying “no selectivity” gets 25. What follows comes from the same states as the rates above. The precursor's uptake is how often an empty site gains it for at least a second. Where the bound molecule stays that long, every collision is assumed to count, less any that a calculated saddle before that state turns back. Otherwise it's the collisions times the chance of its likeliest reaction that leaves its central atom there. It has a range where a product can fall back or carry that atom off, or where the whole molecule, if it ignored its neighbours, would fill most sites but leaves within a second, as the further step that uses that state up takes a second or no time. Where r²SCAN+rVV10 has a by-product leave within that second, its calculated exit is the further step, and gives no range. By our own criterion the inhibitor stays where a lone molecule takes the layer's form within 100 s at 100 Pa, and then can't return to the gas within a second. A form that loses an H to a metal, or an acidic one to a bare metallic nitride's N or a metal's adsorbed O (whose hop to the metal is assumed), stays instead unless it's over 0.2 eV uphill in free energy, with that H adsorbed or gone as H₂ at 0.1 Pa, and always where we lack the H's energy. The layer is then taken to be complete, unless heat removes one of its molecules, or takes one over the top of a scission on a metal (other than a β hydrogen's), within a second, which may only thin it, and the precursor then has no rate. Nor has it where a form that wouldn't last crosses such a top, or loses one of two fragments other than H, sooner than it returns to the gas. Otherwise, where no form stays the surface is taken to be clean, though a few molecules may still break there, and where only another form does, whose layer wasn't calculated, the precursor has no rate. A layer is full by our own cut-off on what a further molecule gains, and a missing molecule's site is as it was before the inhibitor came. Further bonds, cross-links and reactions of a molecule's leftover ligands are left out, and only a few sorts of loss were searched. A form that has given off a by-product is assumed not to return, though on a hydroxylated oxide it might, by taking a neighbouring OH's proton.", "the_inhibitor's_fate": {"Ru(0001)": {"note": "These leave out its decomposition, which has no calculated rate.", "r²SCAN+rVV10": ["stays unless it decomposes", "stays unless it decomposes", "stays unless it decomposes"], "rev-vdW-DF2": ["stays unless it decomposes", "stays unless it decomposes", "stays unless it decomposes"], "optB88-vdW": ["stays unless it decomposes", "stays unless it decomposes", "stays unless it decomposes"]}, "SiO₂": {"r²SCAN+rVV10": ["reacts too slowly to stay", "reacts too slowly to stay", "reacts too slowly to stay"], "rev-vdW-DF2": ["reacts too slowly to stay", "reacts too slowly to stay", "reacts too slowly to stay"], "optB88-vdW": ["reacts too slowly to stay", "reacts too slowly to stay", "reacts too slowly to stay"], "HSE06-D3(BJ)": ["reacts too slowly to stay", "reacts too slowly to stay", "reacts too slowly to stay"], "ωB97M-V": ["reacts too slowly to stay", "reacts too slowly to stay", "reacts too slowly to stay"]}}, "log10_of_the_precursor's_uptake_on_Ru(0001)_over_that_on_SiO₂": {"without the inhibitor": {"r²SCAN+rVV10": [7.6, 8.0, "7.0 to 9.6"], "rev-vdW-DF2": [8.5, "7.9 to 9.6", "7.5 to 11.0"], "optB88-vdW": [4.5, "4.7 to 6.4", "4.8 to 8.3"], "spread": [4.0, 3.3, 2.7]}}, "at_250_C": {"the inhibitor": "By r²SCAN+rVV10, on Ru(0001) the inhibitor stays unless it decomposes, and on SiO₂ it reacts too slowly to stay. On Ru(0001) one more molecule would still lower the free energy, by about 1.4 eV, so a real layer is probably denser, and may block better. On Ru(0001) no rate is given for the layer's loss by heat. The film's own surface is like Ru(0001), so in this model further doses of the inhibitor would fare on the film as they do there.", "without the inhibitor": "By r²SCAN+rVV10, on Ru(0001) the precursor binds by 4.2 eV and stays, and is assumed to be taken up at every collision, which is an upper limit, as any barrier on its way in is left out. On Ru(0001) its bound state already has a bond far longer than in the gas, and so is partly reacted. On SiO₂ the precursor is taken up by reacting (O–H* + Ru(tmm)(CO)₃ → O–Ru(CO)₃(tmm·H)*), at about 10^-4 s⁻¹. Its calculated uptake is at least tenfold faster on Ru(0001) by all 3 methods."}}, "run_times": {"about": "Measured hours of all the calculations that this pair draws on, most of which other records share. A card is a GPU.", "programs": ["dft", "dft", "PET-MAD-S 1.6.0", "simple-dftd3 1.7"], "r²SCAN+rVV10": {"core_hours": 1881.16}, "rev-vdW-DF2": {"core_hours": 207.25}, "optB88-vdW": {"core_hours": 288.69}, "HSE06-D3(BJ)": {"core_hours": 1.42, "card_hours": 0.09}, "ωB97M-V": {"core_hours": 5.07, "card_hours": 0.18}, "searches, and other runs": {"core_hours": 531.09, "card_hours": 0.26}}}